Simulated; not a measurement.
{"material": "amorphous Si₆₂Mg₁₇Y₁₁B₁₀ oxynitride with 20% N", "nominal_atomic_percent": {"B": 3.89, "Mg": 6.62, "N": 12.21, "O": 48.85, "Si": 24.14, "Y": 4.28}, "how_its_cells_were_made": "The learned potential PET-MAD-S 1.6 cooled 6 melts of about 100 atoms (starting temperature 4100 to 4400 K) at 110 to 120 K/ps, with its pressure corrected to DFT's, to 45% of their starting temperature, and then to 300 K in a few ps. VASP, in r²SCAN+rVV10 without spin, then relaxed each glass's atoms and volume at 0 K. Springs kept the hot anions from pairing. So fast a quench leaves more disorder than a real glass has, and the composition may really crystallise or unmix.", "cell": "Number 6 of 6. One cell's values scatter about the glass's.", "atoms_in_the_cell": {"B": 3, "Mg": 7, "N": 12, "O": 49, "Si": 24, "Y": 5}, "structure": {"method": "A learned potential's quench, last relaxed in r²SCAN+rVV10 by our DFT code.", "cubic_cell_side_angstrom": 10.866, "positions_angstrom": {"B": [[10.86, 1.75, 4.37], [0.74, 2.37, 9.23], [7.1, 3.64, 3.87]], "Mg": [[10.02, 6.61, 9.27], [8.92, 2.41, 2.77], [8.58, 1.56, 5.52], [0.21, 4.0, 0.56], [7.3, 6.3, 3.76], [5.32, 4.56, 10.78], [10.01, 4.88, 3.94]], "N": [[2.98, 7.72, 7.04], [2.74, 7.67, 4.19], [1.49, 3.32, 9.95], [6.73, 10.41, 8.74], [4.87, 8.94, 10.58], [1.31, 1.98, 3.74], [5.1, 8.29, 5.36], [2.76, 0.02, 10.25], [10.38, 0.6, 5.02], [0.64, 9.53, 6.97], [7.66, 9.89, 0.43], [5.81, 4.33, 4.14]], "O": [[5.34, 6.5, 0.07], [0.31, 6.25, 10.75], [4.42, 5.94, 2.69], [4.08, 8.21, 2.04], [8.1, 4.44, 3.36], [10.04, 2.18, 1.08], [2.46, 4.28, 7.54], [6.7, 4.09, 9.43], [0.12, 10.23, 9.57], [3.16, 3.73, 3.15], [6.71, 6.23, 5.78], [10.85, 8.85, 4.42], [7.27, 2.3, 4.03], [4.06, 1.08, 4.17], [7.01, 0.66, 6.35], [7.48, 8.8, 6.66], [5.21, 3.61, 1.62], [9.26, 4.81, 8.47], [2.45, 2.22, 6.03], [0.09, 3.54, 6.84], [3.77, 2.21, 8.75], [1.32, 1.42, 8.41], [4.11, 5.73, 5.68], [5.81, 7.35, 7.99], [9.19, 6.73, 4.17], [8.69, 9.05, 2.94], [6.38, 10.28, 2.92], [8.82, 3.99, 0.02], [7.92, 1.55, 9.91], [5.66, 3.85, 6.8], [2.15, 6.53, 1.64], [9.95, 2.83, 4.33], [2.03, 8.58, 9.12], [6.64, 7.86, 1.88], [3.8, 4.84, 9.62], [3.12, 10.53, 7.63], [8.42, 2.77, 7.11], [7.54, 2.05, 1.44], [1.41, 4.45, 4.94], [1.25, 8.78, 0.67], [9.15, 10.64, 7.53], [9.49, 8.33, 8.66], [4.0, 10.81, 1.76], [10.58, 7.4, 2.19], [2.06, 10.54, 4.92], [8.17, 6.37, 10.06], [10.22, 2.45, 9.09], [0.52, 4.38, 2.51], [5.5, 0.75, 10.79]], "Si": [[10.28, 9.67, 8.18], [2.22, 9.1, 7.51], [3.65, 7.33, 5.56], [8.09, 4.83, 9.69], [3.19, 7.02, 2.77], [5.23, 7.84, 0.95], [2.86, 3.68, 9.03], [0.46, 10.11, 5.32], [1.59, 3.65, 3.47], [7.4, 9.39, 2.02], [9.84, 8.04, 3.48], [4.62, 4.37, 2.9], [1.5, 9.69, 10.23], [6.24, 7.75, 6.45], [4.25, 10.48, 0.2], [2.81, 0.84, 8.73], [5.54, 4.98, 5.72], [9.72, 3.34, 7.83], [7.55, 10.34, 7.28], [7.01, 0.18, 10.27], [0.82, 7.23, 1.05], [8.65, 2.34, 0.29], [1.64, 3.61, 6.34], [2.55, 1.26, 4.69]], "Y": [[3.91, 7.09, 9.07], [4.18, 9.68, 3.8], [5.61, 1.42, 2.36], [7.21, 8.28, 9.56], [6.38, 2.25, 7.93]]}}, "density": {"method": "The volume that VASP's r²SCAN+rVV10 gave after the learned potential's quench.", "known_error": "It was 4% from the measured density (root mean square) in 45 oxide glasses and dense films.", "g_per_cm3": 2.94}, "thermal_conductivity": {"method": "Calculated by the harmonic theory of Allen and Feldman, in r²SCAN+rVV10 without spin, by our plane-wave PAW DFT code. That relaxed the cell's atoms again at its volume, to 0.003 eV/Å, and found its force constants by perturbation theory, at 500 eV and Γ. They were interpolated to 4×4×4 wavevectors, with the long-ranged forces of the Born charges. A mode's diffusivity sums its couplings to the others by the heat flux, and we gave that sum's delta function a Gaussian's standard deviation of 1.5 meV, which is four spacings of the lower half of the modes. The modes have Bose–Einstein statistics, and the structure is frozen at every temperature. Anharmonicity, the long free paths of sound waves, any electrons' heat and a film's interfaces are left out.", "known_error": "It usually reads low, and it failed its check on films. For about 55 bulk oxide glasses at room temperature, it gave a median 0.8 of the measured value, and 0.65 to 1.1 for eight in ten. About a quarter of those were measured as diffusivities, which we multiplied by our own heat capacities. For 19 oxide and nitride films the median was 0.8 too, but that range was 0.5 to 1.6, and it predicted the changes between one laboratory's films no better than assuming none. In–Zn and In–Ga–Zn oxides read 0.45 to 0.75, and no oxide of Hf or Zr could be checked. Other temperatures are nearly unchecked, and the cold values can be much lower still, as Si₃N₄'s was at 100 K.", "at_300_k_w_per_m_k": 0.861, "along_x_y_and_z_at_300_k_w_per_m_k": [0.879, 0.818, 0.885], "by_temperature_w_per_m_k": {"100 K": 0.416, "150 K": 0.587, "200 K": 0.709, "250 K": 0.796, "300 K": 0.861, "400 K": 0.948, "500 K": 1.0, "600 K": 1.03}}, "dielectric_response": {"method": "Perturbation theory in r²SCAN+rVV10 by our DFT code, on a shifted 2×2×2 mesh, with the ions' part from the harmonic modes at Γ. One soft mode can dominate that part in a cell.", "known_error": "These weren't themselves checked against measurements. In 356 oxide cells both constants were a median 2% above those of a method in VASP, whose static constant erred by about 25% against measured oxides. That one was 1.6 to 1.8 times too high for five of nine films with much La or Zr, and only 0.4 to 0.6 of the four highest measured constants, those of Nb₂O₅, SrTa₂O₆, LaLuO₃ and a bismuth borate.", "electronic_dielectric_constant": 2.81, "static_dielectric_constant": 7.38, "mean_born_charges_e": {"B": 1.85, "Mg": 2.08, "N": -2.07, "O": -1.8, "Si": 3.13, "Y": 3.6}}, "run_times": ["r²SCAN+rVV10 relaxation, perturbation theory with a field and Allen–Feldman sums in our DFT code (100 atoms): 442 s on 16 vCPUs (AMD EPYC)."]}